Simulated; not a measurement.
{"formula": "Li2FeBr4", "space_group": "Cmmm", "property": "dielectric response", "method": {"name": "r²SCAN+U (U = 2.5 eV on Fe) finite displacements for the vibrations and the Born charges, by forces and Berry phases, and HSE06 perturbation theory for the electronic permittivity, at 0 K, in its magnetic order", "program": "dft", "known_error": "In our tests of this method on magnetic insulators in which HSE06 gave a value, most of them with a U, the electronic permittivity was typically 5% from the measured one (12 crystals, whose mean errors reached 10%), and the static one typically 7% (15, many measured at room temperature, whose mean errors reached 21%)."}, "notes": ["The indices and the reflectance, at normal incidence, hold well below the gap and above the vibrations, and the polarisability is by Clausius and Mossotti's relation. A single permittivity is a mean over directions, and the single index and the reflectance follow from the mean electronic permittivity. The principal indices are listed lowest first, and the birefringence is their spread.", "Tensors have x along a and y in the plane of a and b, and a Born tensor is that of the atom at its site's listed position, with a row for each direction of the field. An element's sites are numbered in the structure's order.", "The listed frequencies are harmonic, at Γ and transverse, with each degenerate set given once. Stability away from Γ wasn't calculated.", "The remaining notes are on the crystal's structure and ground state.", "In our tests on five chlorides and bromides, the gap in r²SCAN with a U was up to 1.5 eV too narrow.", "r²SCAN+U can choose the wrong magnetic order, or give one to a crystal that really has none."], "caution": "Some of these results are doubtful; see the notes after them.", "structure": {"cell": {"a": 7.832, "b": 10.814, "c": 3.877}, "sites": [["Li", "4e", 0.25, 0.25, 0], ["Fe", "2c", 0.5, 0, 0.5], ["Br", "4g", 0.2649, 0, 0], ["Br", "4j", 0, 0.2579, 0.5]], "relaxed_in": "r²SCAN+U (U = 2.5 eV on Fe)", "starting_structure": "a calculated one from the Materials Project"}, "values": {"static_permittivity": 10.1, "electronic_permittivity": 3.42, "ionic_permittivity": 6.63, "refractive_index": 1.85, "principal_refractive_indices": [1.806, 1.856, 1.885], "birefringence": 0.079, "reflectance_below_the_gap": 0.089, "electronic_polarisability_Å3_per_formula_unit": 17.5, "static_permittivity_tensor": [[10.0, 0, 0], [0, 8.85, 0], [0, 0, 11.3]], "electronic_permittivity_tensor": [[3.26, 0, 0], [0, 3.45, 0], [0, 0, 3.55]], "born_charges_e": [{"site": "Li", "mean": 1.22, "tensor": [[1.22, -0.3, 0], [-0.35, 1.23, 0], [0, 0, 1.21]]}, {"site": "Fe", "mean": 2.06, "tensor": [[1.55, 0, 0], [0, 2.27, 0], [0, 0, 2.35]]}, {"site": "Br1", "mean": -1.1, "tensor": [[-0.92, 0, 0], [0, -1.14, 0], [0, 0, -1.24]]}, {"site": "Br2", "mean": -1.15, "tensor": [[-1.08, 0, 0], [0, -1.22, 0], [0, 0, -1.14]]}], "infrared_active_frequencies_cm-1": [77, 81, 112, 146, 149, 156, 160, 164, 195, 279, 311], "permittivity_that_each_adds": [0.05, 0.0, 0.03, 0.64, 1.58, 0.99, 1.55, 0.49, 1.27, 0.01, 0.01], "other_optical_frequencies_cm-1": [70, 71, 86, 101, 130, 149, 174], "highest_polar_longitudinal_frequency_cm-1": 318}, "ground_state": {"method": "r²SCAN+U", "program": "dft", "energy_above_hull_meV_per_atom": 2, "magnetic_order": "antiferromagnetic"}, "notes_on_the_results": {"notes": ["Those differ slightly, which adds to the error of any difference between the runs, and can by itself fail a check.", "Perturbation theory here doesn't take r²SCAN with spin, so the electronic permittivity is HSE06's, on the same structure. The field's k-mesh was a little too coarse. So HSE06's response is corrected by half of the change that PBEsol+U shows from that mesh to a converged one, since HSE06's electronic permittivity changed by about that share in our tests. Uncorrected, the mean electronic permittivity is 3.37.", "Of the 6.63 that the ions add to the mean permittivity, 1.58 comes from the vibration at 149 cm⁻¹ (kinetic energy 61% Fe, 26% Br and 13% Li), 1.55 from that at 160 cm⁻¹ (41% Fe, 41% Li and 18% Br) and 1.27 from that at 195 cm⁻¹ (89% Li and 10% Br). The lowest vibration that adds 0.1 or more is at 146 cm⁻¹ (64% Li, 22% Br and 13% Fe), and adds 0.64. The polar vibrations' mean frequency, weighted by what each adds and taken over inverse squares, is 160 cm⁻¹.", "The lowest optical vibration's kinetic energy is 100% Br, and the highest one's 86% Li and 12% Fe.", "The structure's symmetry forbids piezoelectricity.", "For comparison, the crystal was relaxed again and calculated wholly in PBEsol, with a U of 3.5 eV on Fe. Its volume there is 3.9% smaller. Its gap on the k-mesh is then 2.78 eV. That gives a mean electronic permittivity of 3.85 and a static one of 9.50, with the lowest vibration at 73 cm⁻¹. That relaxation, and any run in PBEsol with phonons or Berry phases, count in this record's times, but not in its values."]}, "run_times": {"this_property": ["r²SCAN+U finite-difference Γ-point phonons with their ground state (14 atoms, 36 k-points, spin-polarised): 3.1 min on 16 vCPUs (AMD EPYC).", "r²SCAN+U single point with Berry-phase polarisation, 8 runs (14 atoms, 54 k-points, spin-polarised): 13 to 70 s each on 4 vCPUs (AMD EPYC), summing to 3.9 min.", "r²SCAN+U single point with Berry-phase polarisation, 3 runs (14 atoms, 54 k-points, spin-polarised): 26 to 40 s each on 16 vCPUs (AMD EPYC), summing to 98 s.", "HSE06 single point (14 atoms, 8 k-points, spin-polarised): 83 s on 16 vCPUs (AMD EPYC).", "HSE06 DFPT permittivity and Born charges with their ground state (14 atoms, 8 k-points, spin-polarised): 12 min on 16 vCPUs (AMD EPYC).", "PBEsol+U single point, 8 runs (14 atoms, spin-polarised): from 7 s (16 k-points, light settings) to 20 s (120 k-points) on 4 vCPUs (AMD EPYC), summing to 92 s.", "PBEsol+U search for the lowest filling of the orbitals, 3 runs (14 atoms, 8 k-points, spin-polarised, light settings): 7 s to 1.7 min each on 4 vCPUs (AMD EPYC), summing to 1.9 min.", "PBEsol+U single point with band energies, 4 runs (14 atoms, 120 k-points, spin-polarised): from 11 s (bands at 28 k-points) to 15 s (bands at 71 k-points) on 16 vCPUs (AMD EPYC), summing to 52 s.", "PBEsol+U single point with band energies (14 atoms, 120 k-points, bands at 8 k-points, spin-polarised): 20 s on 4 vCPUs (AMD EPYC).", "PBEsol+U DFPT permittivity and Born charges with their ground state (14 atoms, 8 k-points, spin-polarised): 73 s on 4 vCPUs (AMD EPYC).", "PBEsol+U DFPT permittivity and Born charges with their ground state (14 atoms, 48 k-points, further k-points of its own for the field's response, spin-polarised): 42 s on 16 vCPUs (AMD EPYC).", "PBEsol+U relaxation (14 atoms, 36 k-points, spin-polarised, 6 steps): 19 s on 4 vCPUs (AMD EPYC).", "PBEsol+U DFPT Γ-point phonons, permittivity and Born charges with their ground state (14 atoms, 48 k-points, 192-point k-mesh for the field's response in a reduced basis, 288-point k-mesh for the sum of the electric susceptibility, spin-polarised): 6.3 min on 16 vCPUs (AMD EPYC).", "Together these used 7.6 vCPU-hours."]}}